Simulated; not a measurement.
{"formula": "TlBiP2S6", "space_group": "P2_1", "property": "infrared spectrum", "method": {"name": "r²SCAN, from the harmonic vibrations at Γ and the Born charges", "program": "dft", "known_error": "In our tests of r²SCAN on 200 measured infrared and Raman lines of 41 crystals, half of the frequencies were within 1.6% and nine in ten within 7%, soft ones worst, but no intensity was compared with a measurement."}, "notes": ["By symmetry, the optical modes are 29A + 28B, seen in both Raman and infrared spectra.", "Only a few kinds of bond are examined in naming a mode's motion, so it may also stretch others.", "The lines are at their harmonic, transverse frequencies. Stability away from Γ wasn't calculated. Intensities are areas, averaged over directions and for a mole of the formula as it's written. A relative one has the largest as 100. Brackets give the direction of the field that is absorbed. Only the main shares of the kinetic energy are given.", "r²SCAN can greatly overstate the polar distortion of a salt of Pb or Bi, and the frequencies and the static permittivity may then be well off.", "The values leave out spin–orbit coupling.", "The remaining notes are on the crystal's structure and ground state.", "Without spin–orbit coupling, the gap in r²SCAN of a compound of Pb, Bi or Po can be far wider than the real one, as it is in PbTe and Bi₂Te₃.", "With spin–orbit coupling a gap in r²SCAN is usually too narrow, so it needn't be nearer the real one than the gap without."], "values": {"infrared_active_lines": 57, "strongest_line_cm-1": 644, "its_intensity_km_per_mol": 548, "total_intensity_km_per_mol": 3708, "highest_polar_longitudinal_frequency_cm-1": 658, "lines": [{"frequency_cm-1": 30, "symmetry": "A (∥ b)", "relative_intensity": 0, "raman_active": true, "kinetic_energy": "Tl 49%, Bi 45%"}, {"frequency_cm-1": 32, "symmetry": "A (∥ b)", "relative_intensity": 0, "raman_active": true, "kinetic_energy": "Tl 93%"}, {"frequency_cm-1": 33, "symmetry": "B (⊥ b)", "relative_intensity": 0, "raman_active": true, "kinetic_energy": "Tl 64%, Bi 26%"}, {"frequency_cm-1": 35, "symmetry": "A (∥ b)", "relative_intensity": 0, "raman_active": true, "kinetic_energy": "Tl 82%"}, {"frequency_cm-1": 38, "symmetry": "B (⊥ b)", "relative_intensity": 4, "raman_active": true, "kinetic_energy": "Tl 89%"}, {"frequency_cm-1": 42, "symmetry": "A (∥ b)", "relative_intensity": 4, "raman_active": true, "kinetic_energy": "Bi 48%, Tl 34%"}, {"frequency_cm-1": 46, "symmetry": "B (⊥ b)", "relative_intensity": 14, "raman_active": true, "kinetic_energy": "Tl 69%, S 19%"}, {"frequency_cm-1": 47, "symmetry": "A (∥ b)", "relative_intensity": 2, "raman_active": true, "kinetic_energy": "Bi 89%"}, {"frequency_cm-1": 56, "symmetry": "B (⊥ b)", "relative_intensity": 14, "raman_active": true, "kinetic_energy": "Bi 57%, S 28%"}, {"frequency_cm-1": 68, "symmetry": "A (∥ b)", "relative_intensity": 22, "raman_active": true, "kinetic_energy": "S 60%, Bi 25%"}, {"frequency_cm-1": 68, "symmetry": "B (⊥ b)", "relative_intensity": 33, "raman_active": true, "kinetic_energy": "Bi 51%, S 33%"}, {"frequency_cm-1": 78, "symmetry": "B (⊥ b)", "relative_intensity": 4, "raman_active": true, "kinetic_energy": "S 60%, Bi 20%, P 17%"}, {"frequency_cm-1": 85, "symmetry": "A (∥ b)", "relative_intensity": 7, "raman_active": true, "kinetic_energy": "S 72%, P 22%", "motion": "shifts P₂S₆ groups"}, {"frequency_cm-1": 86, "symmetry": "B (⊥ b)", "relative_intensity": 8, "raman_active": true, "kinetic_energy": "S 76%", "motion": "turns P₂S₆ groups"}, {"frequency_cm-1": 95, "symmetry": "A (∥ b)", "relative_intensity": 8, "raman_active": true, "kinetic_energy": "S 71%"}, {"frequency_cm-1": 106, "symmetry": "A (∥ b)", "relative_intensity": 3, "raman_active": true, "kinetic_energy": "S 85%"}, {"frequency_cm-1": 108, "symmetry": "B (⊥ b)", "relative_intensity": 8, "raman_active": true, "kinetic_energy": "S 63%, Bi 24%"}, {"frequency_cm-1": 114, "symmetry": "B (⊥ b)", "relative_intensity": 28, "raman_active": true, "kinetic_energy": "S 81%, Bi 16%", "motion": "bends P₂S₆ groups"}, {"frequency_cm-1": 115, "symmetry": "A (∥ b)", "relative_intensity": 0, "raman_active": true, "kinetic_energy": "S 91%", "motion": "turns P₂S₆ groups"}, {"frequency_cm-1": 128, "symmetry": "B (⊥ b)", "relative_intensity": 6, "raman_active": true, "kinetic_energy": "S 90%"}, {"frequency_cm-1": 133, "symmetry": "A (∥ b)", "relative_intensity": 0, "raman_active": true, "kinetic_energy": "S 95%", "motion": "bends P₂S₆ groups"}, {"frequency_cm-1": 140, "symmetry": "B (⊥ b)", "relative_intensity": 2, "raman_active": true, "kinetic_energy": "S 92%", "motion": "turns P₂S₆ groups"}, {"frequency_cm-1": 143, "symmetry": "A (∥ b)", "relative_intensity": 3, "raman_active": true, "kinetic_energy": "S 68%, P 24%", "motion": "shifts P₂S₆ groups"}, {"frequency_cm-1": 150, "symmetry": "B (⊥ b)", "relative_intensity": 0, "raman_active": true, "kinetic_energy": "S 93%", "motion": "bends P₂S₆ groups"}, {"frequency_cm-1": 151, "symmetry": "A (∥ b)", "relative_intensity": 4, "raman_active": true, "kinetic_energy": "S 87%", "motion": "bends P₂S₆ groups"}, {"frequency_cm-1": 155, "symmetry": "A (∥ b)", "relative_intensity": 0, "raman_active": true, "kinetic_energy": "S 96%", "motion": "bends P₂S₆ groups"}, {"frequency_cm-1": 158, "symmetry": "B (⊥ b)", "relative_intensity": 0, "raman_active": true, "kinetic_energy": "S 93%", "motion": "bends P₂S₆ groups"}, {"frequency_cm-1": 181, "symmetry": "A (∥ b)", "relative_intensity": 0, "raman_active": true, "kinetic_energy": "S 93%", "motion": "bends P₂S₆ groups"}, {"frequency_cm-1": 189, "symmetry": "A (∥ b)", "relative_intensity": 0, "raman_active": true, "kinetic_energy": "S 94%", "motion": "bends P₂S₆ groups"}, {"frequency_cm-1": 191, "symmetry": "B (⊥ b)", "relative_intensity": 3, "raman_active": true, "kinetic_energy": "S 92%", "motion": "bends P₂S₆ groups"}, {"frequency_cm-1": 203, "symmetry": "B (⊥ b)", "relative_intensity": 1, "raman_active": true, "kinetic_energy": "S 87%", "motion": "bends P₂S₆ groups"}, {"frequency_cm-1": 221, "symmetry": "B (⊥ b)", "relative_intensity": 21, "raman_active": true, "kinetic_energy": "S 86%", "motion": "bends P₂S₆ groups"}, {"frequency_cm-1": 228, "symmetry": "A (∥ b)", "relative_intensity": 4, "raman_active": true, "kinetic_energy": "S 88%", "motion": "bends P₂S₆ groups"}, {"frequency_cm-1": 230, "symmetry": "A (∥ b)", "relative_intensity": 2, "raman_active": true, "kinetic_energy": "S 90%", "motion": "bends P₂S₆ groups"}, {"frequency_cm-1": 239, "symmetry": "B (⊥ b)", "relative_intensity": 4, "raman_active": true, "kinetic_energy": "S 79%, P 20%", "motion": "bends P₂S₆ groups"}, {"frequency_cm-1": 245, "symmetry": "B (⊥ b)", "relative_intensity": 17, "raman_active": true, "kinetic_energy": "S 85%", "motion": "bends P₂S₆ groups"}, {"frequency_cm-1": 246, "symmetry": "A (∥ b)", "relative_intensity": 0, "raman_active": true, "kinetic_energy": "S 83%, P 16%", "motion": "bends P₂S₆ groups"}, {"frequency_cm-1": 253, "symmetry": "B (⊥ b)", "relative_intensity": 13, "raman_active": true, "kinetic_energy": "S 88%", "motion": "bends P₂S₆ groups"}, {"frequency_cm-1": 257, "symmetry": "A (∥ b)", "relative_intensity": 0, "raman_active": true, "kinetic_energy": "S 87%", "motion": "bends P₂S₆ groups"}, {"frequency_cm-1": 274, "symmetry": "A (∥ b)", "relative_intensity": 33, "raman_active": true, "kinetic_energy": "S 73%, P 26%", "motion": "bends P₂S₆ groups"}, {"frequency_cm-1": 277, "symmetry": "B (⊥ b)", "relative_intensity": 16, "raman_active": true, "kinetic_energy": "S 66%, P 34%", "motion": "bends P₂S₆ groups"}, {"frequency_cm-1": 287, "symmetry": "A (∥ b)", "relative_intensity": 13, "raman_active": true, "kinetic_energy": "S 74%, P 24%", "motion": "bends P₂S₆ groups"}, {"frequency_cm-1": 288, "symmetry": "B (⊥ b)", "relative_intensity": 2, "raman_active": true, "kinetic_energy": "S 84%", "motion": "bends P₂S₆ groups"}, {"frequency_cm-1": 370, "symmetry": "B (⊥ b)", "relative_intensity": 2, "raman_active": true, "kinetic_energy": "S 78%, P 22%", "motion": "stretches P–P"}, {"frequency_cm-1": 372, "symmetry": "A (∥ b)", "relative_intensity": 0, "raman_active": true, "kinetic_energy": "S 77%, P 23%", "motion": "stretches P–P"}, {"frequency_cm-1": 434, "symmetry": "A (∥ b)", "relative_intensity": 14, "raman_active": true, "kinetic_energy": "S 77%, P 23%", "motion": "stretches P–S symmetrically"}, {"frequency_cm-1": 437, "symmetry": "B (⊥ b)", "relative_intensity": 9, "raman_active": true, "kinetic_energy": "S 78%, P 22%", "motion": "stretches P–S symmetrically"}, {"frequency_cm-1": 517, "symmetry": "A (∥ b)", "relative_intensity": 56, "raman_active": true, "kinetic_energy": "P 66%, S 34%", "motion": "stretches P–S antisymmetrically"}, {"frequency_cm-1": 522, "symmetry": "B (⊥ b)", "relative_intensity": 9, "raman_active": true, "kinetic_energy": "P 70%, S 30%", "motion": "stretches P–S"}, {"frequency_cm-1": 530, "symmetry": "B (⊥ b)", "relative_intensity": 40, "raman_active": true, "kinetic_energy": "P 67%, S 32%", "motion": "stretches P–S antisymmetrically"}, {"frequency_cm-1": 532, "symmetry": "A (∥ b)", "relative_intensity": 17, "raman_active": true, "kinetic_energy": "P 70%, S 30%", "motion": "stretches P–S"}, {"frequency_cm-1": 552, "symmetry": "B (⊥ b)", "relative_intensity": 16, "raman_active": true, "kinetic_energy": "P 61%, S 39%", "motion": "stretches P–S antisymmetrically"}, {"frequency_cm-1": 552, "symmetry": "A (∥ b)", "relative_intensity": 11, "raman_active": true, "kinetic_energy": "P 60%, S 39%", "motion": "stretches P–S antisymmetrically"}, {"frequency_cm-1": 587, "symmetry": "A (∥ b)", "relative_intensity": 0, "raman_active": true, "kinetic_energy": "P 62%, S 38%", "motion": "stretches P–S antisymmetrically"}, {"frequency_cm-1": 592, "symmetry": "B (⊥ b)", "relative_intensity": 77, "raman_active": true, "kinetic_energy": "P 63%, S 37%", "motion": "stretches P–S antisymmetrically"}, {"frequency_cm-1": 644, "symmetry": "B (⊥ b)", "relative_intensity": 100, "raman_active": true, "kinetic_energy": "P 64%, S 36%", "motion": "stretches P–S antisymmetrically"}, {"frequency_cm-1": 652, "symmetry": "A (∥ b)", "relative_intensity": 22, "raman_active": true, "kinetic_energy": "P 63%, S 37%", "motion": "stretches P–S antisymmetrically"}]}, "structure": {"cell": {"a": 6.684, "b": 7.519, "c": 9.936, "beta": 91.58}, "sites": [["Tl", "2a", 0.1944, 0, 0.0021], ["Bi", "2a", 0.2924, 0.2601, 0.4838], ["P", "2a", 0.1895, 0.7151, 0.3272], ["P", "2a", 0.3004, 0.4904, 0.2006], ["S", "2a", 0.071, 0.3017, 0.7521], ["S", "2a", 0.0903, 0.3001, 0.2304], ["S", "2a", 0.1546, 0.601, 0.5143], ["S", "2a", 0.3309, 0.5732, 0.0143], ["S", "2a", 0.411, 0.9034, 0.328], ["S", "2a", 0.4473, 0.9111, 0.692]], "relaxed_in": "r²SCAN", "starting_structure": "a measured one from the Crystallography Open Database"}, "ground_state": {"method": "r²SCAN", "program": "dft", "energy_above_hull_meV_per_atom": 0, "magnetic_order": "none"}, "notes_on_the_results": {"notes": ["The Born charges, as means over directions and each element's atoms, are 2.17 for Tl, 4.75 for Bi, 2.02 for P and −1.83 for S. A line's dipole needn't follow from the mean Born charges, since their principal values run from 1.80 to 2.63 for Tl, from 0.35 to 3.67 for P and from −3.33 to −0.71 for S."]}, "run_times": {"this_property": ["r²SCAN DFPT Γ-point phonons, permittivity and Born charges with their ground state (20 atoms, 36 k-points, further k-points of its own for the field's response): 2.7 min on 16 vCPUs (Intel Xeon).", "r²SCAN DFPT Γ-point phonons with their ground state (20 atoms, 120 k-points): 5.7 min on 16 vCPUs (Intel Xeon).", "Together these used 2.2 vCPU-hours."]}}